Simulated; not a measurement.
{"formula": "LaGaZrO5", "space_group": "C2/c", "property": "infrared spectrum", "method": {"name": "r²SCAN, from the harmonic vibrations at Γ and the Born charges", "program": "dft", "known_error": "In our tests of r²SCAN on 200 measured infrared and Raman lines of 41 crystals, half of the frequencies were within 1.6% and nine in ten within 7%, soft ones worst, but no intensity was compared with a measurement."}, "notes": ["By symmetry, the optical modes are 9Ag + 12Bg, seen in Raman spectra alone; and 11Au + 13Bu, seen in infrared spectra alone.", "Only a few kinds of bond are examined in naming a mode's motion, so it may also stretch others.", "The lines are at their harmonic, transverse frequencies, and a negative one is imaginary. Stability away from Γ wasn't calculated. Intensities are areas, averaged over directions and for a mole of the formula as it's written. A relative one has the largest as 100, and is null where symmetry forbids the line. Brackets give the direction of the field that is absorbed. Only the main shares of the kinetic energy are given.", "The remaining notes are on the crystal's structure and ground state.", "The gap in r²SCAN is typically 20 to 30% too narrow, by our tests."], "caution": "Some of these results are doubtful; see the notes after them.", "structure": {"cell": {"a": 6.886, "b": 9.394, "c": 7.479, "beta": 112.22}, "sites": [["La", "4e", 0, 0.3339, 0.25], ["Ga", "4e", 0, 0.6803, 0.25], ["Zr", "4a", 0, 0, 0], ["O", "4e", 0, 0.0851, 0.25], ["O", "8f", 0.111, 0.2068, 0.6109], ["O", "8f", 0.1817, 0.4455, 0.9234]], "relaxed_in": "r²SCAN", "starting_structure": "a calculated one from the Alexandria database"}, "values": {"infrared_active_lines": 24, "strongest_line_cm-1": 529, "its_intensity_km_per_mol": 1399, "total_intensity_km_per_mol": 8079, "highest_polar_longitudinal_frequency_cm-1": 732, "lines": [{"frequency_cm-1": -19, "symmetry": "Bg", "relative_intensity": null, "raman_active": true, "kinetic_energy": "La 84%"}, {"frequency_cm-1": 21, "symmetry": "Bu (⊥ b)", "relative_intensity": 9, "raman_active": false, "kinetic_energy": "La 55%, Zr 24%, O 18%"}, {"frequency_cm-1": 102, "symmetry": "Bg", "relative_intensity": null, "raman_active": true, "kinetic_energy": "O 48%, Ga 37%"}, {"frequency_cm-1": 103, "symmetry": "Bu (⊥ b)", "relative_intensity": 6, "raman_active": false, "kinetic_energy": "O 30%, Zr 29%, La 28%"}, {"frequency_cm-1": 111, "symmetry": "Au (∥ b)", "relative_intensity": 3, "raman_active": false, "kinetic_energy": "Zr 42%, O 31%, La 21%"}, {"frequency_cm-1": 118, "symmetry": "Ag", "relative_intensity": null, "raman_active": true, "kinetic_energy": "La 63%, O 20%, Ga 17%"}, {"frequency_cm-1": 134, "symmetry": "Bg", "relative_intensity": null, "raman_active": true, "kinetic_energy": "La 59%, O 24%, Ga 17%"}, {"frequency_cm-1": 154, "symmetry": "Bu (⊥ b)", "relative_intensity": 13, "raman_active": false, "kinetic_energy": "O 47%, Ga 23%, Zr 22%"}, {"frequency_cm-1": 168, "symmetry": "Bg", "relative_intensity": null, "raman_active": true, "kinetic_energy": "O 75%, La 22%"}, {"frequency_cm-1": 169, "symmetry": "Bu (⊥ b)", "relative_intensity": 20, "raman_active": false, "kinetic_energy": "Zr 39%, O 35%, Ga 26%"}, {"frequency_cm-1": 178, "symmetry": "Bu (⊥ b)", "relative_intensity": 14, "raman_active": false, "kinetic_energy": "O 53%, La 21%, Ga 21%"}, {"frequency_cm-1": 194, "symmetry": "Au (∥ b)", "relative_intensity": 1, "raman_active": false, "kinetic_energy": "O 50%, La 27%"}, {"frequency_cm-1": 195, "symmetry": "Bg", "relative_intensity": null, "raman_active": true, "kinetic_energy": "Ga 66%, O 19%"}, {"frequency_cm-1": 204, "symmetry": "Ag", "relative_intensity": null, "raman_active": true, "kinetic_energy": "Ga 41%, La 31%, O 28%"}, {"frequency_cm-1": 232, "symmetry": "Au (∥ b)", "relative_intensity": 28, "raman_active": false, "kinetic_energy": "Zr 46%, O 42%"}, {"frequency_cm-1": 234, "symmetry": "Bu (⊥ b)", "relative_intensity": 16, "raman_active": false, "kinetic_energy": "Zr 50%, O 40%"}, {"frequency_cm-1": 242, "symmetry": "Ag", "relative_intensity": null, "raman_active": true, "kinetic_energy": "O 82%"}, {"frequency_cm-1": 253, "symmetry": "Au (∥ b)", "relative_intensity": 34, "raman_active": false, "kinetic_energy": "Zr 52%, O 42%"}, {"frequency_cm-1": 256, "symmetry": "Bg", "relative_intensity": null, "raman_active": true, "kinetic_energy": "O 70%, Ga 30%"}, {"frequency_cm-1": 258, "symmetry": "Bu (⊥ b)", "relative_intensity": 68, "raman_active": false, "kinetic_energy": "O 73%, Zr 20%"}, {"frequency_cm-1": 275, "symmetry": "Bu (⊥ b)", "relative_intensity": 4, "raman_active": false, "kinetic_energy": "O 63%, Zr 29%"}, {"frequency_cm-1": 275, "symmetry": "Au (∥ b)", "relative_intensity": 7, "raman_active": false, "kinetic_energy": "Zr 42%, O 35%, Ga 20%"}, {"frequency_cm-1": 314, "symmetry": "Ag", "relative_intensity": null, "raman_active": true, "kinetic_energy": "O 100%"}, {"frequency_cm-1": 326, "symmetry": "Bg", "relative_intensity": null, "raman_active": true, "kinetic_energy": "O 93%"}, {"frequency_cm-1": 329, "symmetry": "Bu (⊥ b)", "relative_intensity": 28, "raman_active": false, "kinetic_energy": "O 62%, Ga 21%, Zr 15%"}, {"frequency_cm-1": 341, "symmetry": "Au (∥ b)", "relative_intensity": 66, "raman_active": false, "kinetic_energy": "O 70%, Zr 30%"}, {"frequency_cm-1": 364, "symmetry": "Au (∥ b)", "relative_intensity": 2, "raman_active": false, "kinetic_energy": "O 52%, Zr 29%, Ga 16%"}, {"frequency_cm-1": 372, "symmetry": "Au (∥ b)", "relative_intensity": 0, "raman_active": false, "kinetic_energy": "O 91%"}, {"frequency_cm-1": 378, "symmetry": "Bu (⊥ b)", "relative_intensity": 40, "raman_active": false, "kinetic_energy": "O 61%, Ga 25%"}, {"frequency_cm-1": 381, "symmetry": "Ag", "relative_intensity": null, "raman_active": true, "kinetic_energy": "O 84%, Ga 15%"}, {"frequency_cm-1": 400, "symmetry": "Bg", "relative_intensity": null, "raman_active": true, "kinetic_energy": "O 83%"}, {"frequency_cm-1": 403, "symmetry": "Ag", "relative_intensity": null, "raman_active": true, "kinetic_energy": "O 99%"}, {"frequency_cm-1": 438, "symmetry": "Bg", "relative_intensity": null, "raman_active": true, "kinetic_energy": "O 92%"}, {"frequency_cm-1": 488, "symmetry": "Au (∥ b)", "relative_intensity": 10, "raman_active": false, "kinetic_energy": "O 81%, Zr 19%"}, {"frequency_cm-1": 504, "symmetry": "Ag", "relative_intensity": null, "raman_active": true, "kinetic_energy": "O 96%"}, {"frequency_cm-1": 529, "symmetry": "Bu (⊥ b)", "relative_intensity": 100, "raman_active": false, "kinetic_energy": "O 94%"}, {"frequency_cm-1": 571, "symmetry": "Bu (⊥ b)", "relative_intensity": 52, "raman_active": false, "kinetic_energy": "O 90%", "motion": "stretches Ga–O"}, {"frequency_cm-1": 606, "symmetry": "Au (∥ b)", "relative_intensity": 47, "raman_active": false, "kinetic_energy": "O 87%", "motion": "stretches Ga–O"}, {"frequency_cm-1": 606, "symmetry": "Bg", "relative_intensity": null, "raman_active": true, "kinetic_energy": "O 92%", "motion": "stretches Ga–O"}, {"frequency_cm-1": 628, "symmetry": "Bg", "relative_intensity": null, "raman_active": true, "kinetic_energy": "O 93%", "motion": "stretches Ga–O"}, {"frequency_cm-1": 641, "symmetry": "Bu (⊥ b)", "relative_intensity": 9, "raman_active": false, "kinetic_energy": "O 91%", "motion": "stretches Ga–O"}, {"frequency_cm-1": 644, "symmetry": "Ag", "relative_intensity": null, "raman_active": true, "kinetic_energy": "O 91%", "motion": "stretches Ga–O"}, {"frequency_cm-1": 718, "symmetry": "Au (∥ b)", "relative_intensity": 0, "raman_active": false, "kinetic_energy": "O 98%", "motion": "stretches Ga–O"}, {"frequency_cm-1": 749, "symmetry": "Ag", "relative_intensity": null, "raman_active": true, "kinetic_energy": "O 100%", "motion": "stretches Ga–O"}, {"frequency_cm-1": 800, "symmetry": "Bg", "relative_intensity": null, "raman_active": true, "kinetic_energy": "O 97%"}]}, "ground_state": {"method": "r²SCAN", "program": "dft", "energy_above_hull_meV_per_atom": 33, "magnetic_order": "none"}, "notes_on_the_results": {"notes": ["The Born charges, as means over directions and each element's atoms, are 4.12 for La, 2.92 for Ga, 5.47 for Zr and −2.50 for O. A line's dipole needn't follow from the mean Born charges, since their principal values run from 3.12 to 4.80 for La and from −4.43 to −1.26 for O.", "The polar mode at 21 cm⁻¹ is so soft that a small error in the forces would move it far.", "The lowest vibration at Γ, at 19i cm⁻¹, is too near zero to tell whether the crystal would distort."]}, "run_times": {"this_property": ["r²SCAN DFPT Γ-point phonons, permittivity and Born charges with their ground state (16 atoms, 45 k-points, further k-points of its own for the field's response): 43 s on 16 vCPUs (Intel Xeon)."]}}